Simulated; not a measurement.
{"formula": "YNi2In3", "space_group": "Cmcm", "property": "electric field gradients and quadrupole couplings", "method": {"name": "r²SCAN", "program": "our DFT code", "known_error": "In our tests on 74 crystals, 83 quadrupole couplings of various elements lay typically 10% from the measured ones, and within 25% four times in five, though small ones can be far off."}, "notes": ["The gradients are for atoms at rest. Vzz is the tensor's principal value of largest size. A coupling is the size of eQVzz/h, for the isotope's tabulated quadrupole moment Q (Stone, IAEA, INDC(NDS)-0833, 2021). A site's number counts its element's sites in the structure's order.", "Spin–orbit coupling is left out, which can move the gradients at and beside In. In our tests it moved some heavy elements' by next to nothing, and Bi's in Bi₂Se₃ by over half.", "The gradient at Ni is less sure than the known error says. In our repeats of gradients over 0.3 × 10²¹ V/m² that passed our other checks, our DFT code's and VASP's sizes differed by over a quarter at 17 of 48 sites of Ni and 12 of 44 of Ir, against 4% of all others."], "caution": "Some of these results are doubtful; see the notes after them.", "structure": {"cell": {"a": 9.384, "b": 8.698, "c": 5.622}, "sites": [["Y", "4c", 0, 0.1054, 0.25], ["Ni", "8e", 0.2634, 0, 0], ["In", "4c", 0, 0.468, 0.25], ["In", "8g", 0.1709, 0.767, 0.25]], "relaxed_in": "r²SCAN", "starting_structure": "a guess, made by putting other elements into a known structure and scaling its cell"}, "values": {"sites": {"Y": {"Vzz_1e21_V_per_m2": -8.58, "asymmetry": 0.43}, "Ni": {"Vzz_1e21_V_per_m2": -1.87, "asymmetry": 0.64, "isotope": "61Ni", "quadrupole_coupling_size_MHz": 7.32, "highest_NQR_line_MHz": 3.9}, "In1": {"Vzz_1e21_V_per_m2": 15.9, "asymmetry": 0.64, "Vzz_axis": "along b", "isotope": "115In", "quadrupole_coupling_size_MHz": 296, "highest_NQR_line_MHz": 47.7}, "In2": {"Vzz_1e21_V_per_m2": -11.5, "asymmetry": 0.57, "Vzz_axis": "at 45° to its shortest bond (to Ni)", "isotope": "115In", "quadrupole_coupling_size_MHz": 214, "highest_NQR_line_MHz": 34.7}}}, "ground_state": {"method": "r²SCAN", "program": "our DFT code", "energy_above_hull_meV_per_atom": 92, "magnetic_order": "none"}, "notes_on_the_results": {"notes": ["By Löwdin's projections, In1's p orbital along the axis of Vzz holds 0.63 electrons, and the two across it 0.80 each on average; In2's p orbital along the axis of Vzz holds 0.89 electrons, and the two across it 0.72 each on average. These counts move charge from anions to cations, so they compare only between sites with like neighbours, and to about 0.03 electron. In our tests an imbalance of under 0.2 electron followed the gradient poorly.", "At Y and Ni, a coarser mesh of k-points may change the gradient by up to a quarter, or by 0.04 × 10²¹ V/m² where it is small.", "The remaining notes are on the crystal's structure and ground state.", "The crystal's relaxation moved far from the starting structure.", "Another structure of this formula, one built by analogy with a form of YNi₂Al₃, in space group P6/mmm, lies 8 meV per atom below the crystal."]}, "run_times": {"this_property": ["Our DFT code, r²SCAN single point with electric field gradients (12 atoms, 800 k-points): 15 s on 16 vCPUs (AMD EPYC).", "Our DFT code, r²SCAN single point with electric field gradients (12 atoms, 384 k-points): 55 s on 4 vCPUs (Intel Xeon).", "Our DFT code, r²SCAN single point (12 atoms, 384 k-points): 78 s on 4 vCPUs (Intel Xeon).", "Together these used 13 vCPU-minutes."]}}